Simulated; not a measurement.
{"property": "adsorption energy", "adsorbate": "N", "adsorbate_name": "nitrogen atom", "adsorbate_formula": "N", "surface": "bare β-Mo₂N(001)", "series": ["Adsorption of single atoms on bare β-Mo₂N(001), changing the element", "Adsorption of NHx on bare β-Mo₂N(001), changing the number of H", "Adsorption of N on the bare (100) faces of cubic nitrides and carbides, changing the compound"], "definition": "The energy of the slab with one adsorbate, less those of the relaxed clean slab and the free adsorbate, so that a negative one means binding. It has no zero-point, thermal or spin–orbit term.", "method": "Plane-wave PAW DFT, with a dipole correction and Gaussian smearing of 0.2 eV, extrapolated to none. r²SCAN+rVV10 relaxed the slabs at a cutoff of 570 eV with a shifted 2×2 mesh, and their energies are single points with a Γ-centred 3×3 mesh. rev-vdW-DF2, vdW-DF2 and RPBE each relaxed the lowest structure and its references again, with no search of its own (so a looser form may be lower in it) and with the slab scaled to its own lattice, at 510 eV (570 for vdW-DF2). The free adsorbate is in a box, at Γ with 0.01 eV of smearing. The DFT code's cutoffs are the middle of a smooth edge, and its single points have its search for lower electronic states. The slab's runs have no spin, though r²SCAN+rVV10 would lower the clean one's free energy at this smearing by 0.04 eV by making it magnetic, which is probably an artefact.", "slab": "The slab was cut from the bulk crystal, with 4 atomic layers. The lowest 2 are held at the bulk's places. The best arrangements from annealing with the learned potential PET-MAD-S were at most 0.01 eV lower in DFT. Its cell has 64 Mo and 32 N, and one adsorbate on one side, which is 0.69 per nm².", "search": "The learned potential PET-MAD with D3 and another learned potential proposed poses from 128 starts and 8 further moves. DFT took a few steps in 5 trials, and went on to relax 1. The search didn't look for reactions with the surface or for sites beneath it, which may lie lower. Starts were put in contact, so a barrier may lie between the gas and a structure here.", "known_errors": "Against 5 measured energies of small molecules on RuO₂, IrO₂ and TiN, r²SCAN+rVV10 failed our check. It missed them by 0.47 eV on average (41% of their mean), mostly binding too strongly. The other methods' errors in the energies were 31% in rev-vdW-DF2, 17% in vdW-DF2 and 36% in RPBE. Against the RPA on its own structures, on Cu, Ru, Mo and TiN, r²SCAN+rVV10 bound molecules more strongly by 0.42 eV on average (44%, in 38 cases), and atoms and radicals by 0.45 eV (12%, in 17). rev-vdW-DF2 did so by 21% and 13%. In 70 random cases, two searches that were at least as thorough as this one differed by over 0.05 eV in five (by up to 1.2 eV, or about 50%), and in a sixth only one of them found a minimum with the molecule whole. So a lower structure is missed in a few per cent or more. In 25 cases, 1.3 to 2 times the area moved the energy by 0.02 eV on average (1%), and 0.19 at most. On ten metallic faces two more held layers moved CO's and O's energies by 0.06 eV on average (2%), and by 0.13 at most.", "notes": ["The energies here count from a higher, metastable form."], "adsorption_energy_eV": {"r²SCAN+rVV10": -5.96, "rev-vdW-DF2": -6.31, "vdW-DF2": -5.79, "RPBE": -5.72}, "agreement": "The 4 functionals agree on the sign. They span 0.59 eV, or 10% of r²SCAN+rVV10's value.", "the_same_from_half_of_N2_eV": {"r²SCAN+rVV10": -1.17, "rev-vdW-DF2": -1.15, "vdW-DF2": -0.67, "RPBE": -0.65}, "in_r²SCAN+rVV10": {"geometry": {"about": "A bond here is a distance within 0.4 Å of the sum of two covalent radii, or 0.3 Å with H.", "binding": "It is bonded to 4 Mo of the surface.", "bonds_to_the_surface": {"adsorbate N to surface Mo (which had 3 N among its neighbours)": {"ang": [2.11, 2.11], "bond_index_ICOBI": [0.6, 0.6]}, "adsorbate N to surface Mo (which had 2 N among its neighbours)": {"ang": [2.16, 2.17], "bond_index_ICOBI": [0.57, 0.56]}}, "height_of_its_lowest_N_over_the_outermost_Mo_and_N_ang": 0.72, "largest_move_in_the_slab_but_for_H_ang": {"Mo": 0.2}, "shortest_distance_to_its_periodic_images_ang": 12.01}, "parts_of_the_energy_eV": {"straining_the_slab": 0.65, "joining_the_two_in_those_shapes": -6.61}, "rVV10's_term_within_the_whole_eV": -0.13, "bader_charges_e": {"net_on_the_adsorbate's_atoms": -1.32, "at_its_closest_bonds_before_and_after": {"surface Mo (which had 3 N among its neighbours)": [0.94, 1.18], "surface Mo (which had 2 N among its neighbours)": [0.62, 0.86]}}, "work_function_clean_and_covered_eV": [3.79, 3.87], "d_band_centre_of_the_clean_site_from_the_fermi_level_eV": {"Mo": -0.35}, "moments_muB": {"free_adsorbate": 3.0, "clean_slab": 0.0, "slab_with_the_adsorbate": 0.0, "of_which_on_the_adsorbate_by_hirshfeld": 0.0}, "vibrations": {"about": "Harmonic and unscaled. The slab is fixed. Modes against the surface are rough, and those under 100 cm⁻¹ aren't listed.", "adsorbed_per_cm": [437, 394, 254], "change_of_zero_point_energy_on_adsorption_eV": 0.07}, "structure": {"about": "In Å, from the slab's nearest atom, with z along the outward normal.", "cell_ang": [[12.014, 0.0, 0.0], [0.0, 12.014, 0.0], [0.0, 0.0, 23.0]], "adsorbate": ["N -1.36 1.37 0.86"], "nearest_atoms_of_the_slab": ["Mo 0.00 0.00 0.00", "Mo -2.73 2.73 0.00", "Mo 0.04 2.76 -0.02", "Mo -2.76 -0.04 -0.02", "Mo -1.36 1.36 -1.89", "N 1.71 1.36 0.27", "N -1.36 4.44 0.27", "N -1.36 -1.71 0.27", "N -4.44 1.37 0.27", "N 0.15 -0.15 -2.00", "N -2.87 2.88 -2.00"]}}, "as_the_other_functionals_relaxed_it": {"rev-vdW-DF2": {"lattice_longer_by_percent": 0.3, "bond_from_its_N_to_Mo_ang": 2.11}, "vdW-DF2": {"lattice_longer_by_percent": 2.9, "bond_from_its_N_to_Mo_ang": 2.15}, "RPBE": {"lattice_longer_by_percent": 1.0, "bond_from_its_N_to_Mo_ang": 2.13}}, "orbital_levels_from_the_vacuum_eV": {"about": "An empty level within 1.2 eV of the vacuum is left out.", "r²SCAN+rVV10": {"free_adsorbate": {"highest_filled": -8.85, "lowest_empty": -3.11}}}, "runs_below": "They are those on the slab with its adsorbate, and any that ran out of memory. The references' had like inputs, and are left out with their warnings. The first steps were stopped after six on purpose, which the DFT code can call a failure.", "run_times": ["relaxations with a learned potential, and not DFT (97 atoms): 8 s on one shared H100.", "search for poses with the learned potential PET-MAD-S 1.6.0 and D3 (97 atoms): 379 s on 16 vCPUs (AMD EPYC).", "r²SCAN+rVV10 first steps from several poses in the DFT code, 2 runs (97 atoms): 210 to 1,328 s each on 8 vCPUs (AMD EPYC, Intel Xeon).", "r²SCAN+rVV10 forces at displaced structures, for vibrations, in the DFT code (97 atoms): 1,308 s on 8 vCPUs (Intel Xeon).", "r²SCAN+rVV10 single point (97 atoms): 554 s on 16 vCPUs (AMD EPYC).", "rev-vdW-DF2 relaxation (97 atoms): 157 s on 8 vCPUs (AMD EPYC).", "rev-vdW-DF2 single point (97 atoms): 207 s on 16 vCPUs (Intel Xeon).", "vdW-DF2 relaxation (97 atoms): 192 s on 8 vCPUs (AMD EPYC).", "vdW-DF2 single point (97 atoms): 85 s on 16 vCPUs (AMD EPYC).", "RPBE relaxation (97 atoms): 450 s on 8 vCPUs (Intel Xeon).", "RPBE single point (97 atoms): 64 s on 16 vCPUs (AMD EPYC)."]}